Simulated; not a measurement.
{"material": "amorphous SiO₂/largely crystalline HfO₂ with an oxide layer of Yb", "family": "dipole layers between amorphous silica and largely crystalline hafnia", "design": {"dopant": "Yb", "codopant": null, "share": 50}, "added_cations_1e14_per_cm2": {"Yb": 7.26}, "method": "Learned potentials made this structure. NEP89 quenched the two films, and PET-MAD relaxed them, and then, with every mass set to 25 u, melted the middle of the stack at 5000 K, held it at 3200 K for 4.5 ps, cooled it to 1400 K in 9 ps and then to 100 K, and relaxed it. r²SCAN in VASP at 420 eV (PAW, Γ point, dipole correction) then relaxed it for up to 12 steps, towards 0.12 eV/Å. Atoms tagged 0 stayed where the potentials put them, and those tagged 2 moved as one body. A threshold shift is the vacuum step of a blank, which is the same stack with a layer of HfO₂, less this stack's. The learned potential is poor for open 4f shells, so it melted Lu in place of Yb, and only the DFT relaxation tells the two apart. There Yb is trivalent, with its 4f electrons held in the core, so their levels are left out of the gap. Our DFT code has no PAW file of Eu, Gd or Yb with 4f in the core, so VASP calculated these cells. The undoped ones are our DFT code's.", "check_against_measurements": "This method missed its check: for six elements, differences between mean shifts were 0.32 V off, where 0.25 was allowed and predicting no change gives 0.44. That supports a large change's direction, and not its size. The other quantities are unchecked. No measured shift was compared for Yb.", "limits": "There is no silicon channel, gate metal or fixed charge, and the layer was put at the interface by hand. The potentials have no explicit long-range electrostatics. PET-MAD's energies favour large dipoles more than r²SCAN's do, so it probably exaggerates differences between layers. The slab's free faces can set its gap. The melt's height is fixed by an assumed volume for each oxide, which the added thickness mostly repeats.", "note": "This is one small glass. Its step scatters from glass to glass by 0.6 to 1.2 V, depending on the layer, so only the mean of many is a prediction. A state's shares are of its weight inside VASP's PAW spheres, and another division would give other shares.", "zero_of_the_shifts": "The blank only adds HfO₂ to HfO₂, which should shift nothing, yet its vacuum step lies 0.26 ± 0.05 V from that of the stack with no layer, for an unknown cause. So the zero of these shifts is unsure by about that much, and those from the blank were mostly more negative than the measured ones.", "threshold_shift_of_all_cells_V": {"mean": -0.272, "standard_error": 0.088, "cells": 127, "mean_from_the_stack_with_no_layer": -0.004}, "r2SCAN": {"vacuum_step_hafnia_less_silica_eV": -2.075, "slab_gap_eV": 3.973, "highest_filled_state_shares": {"Si": 0.0, "O": 0.92, "Hf": 0.02, "Yb": 0.06}, "lowest_empty_state_shares": {"Si": 0.0, "O": 0.14, "Hf": 0.85, "Yb": 0.0}, "threshold_shift_V": 0.291, "largest_force_left_eV_per_angstrom": 0.165, "dopants": {"Yb": {"effective_coordination_number": 5.17, "oxygen_bond_angstrom": 2.222, "share_of_its_oxygens_on_Si": 0.5, "share_of_its_oxygens_on_Hf": 0.66}}, "Si_O_Si_bridges": 38, "oxygens_on_one_Si": 20, "O_O_bonds": 0}, "structure_from_the_learned_potentials": {"cell_angstrom": [10.5, 10.5, 29.0], "elements": "Si Si Si O O Si O Si O O O O O Si O Si O Si O O O Si O O Si O O O O O Si Si Si O Si Si O Si O O O O Si O Si O O O O O Si Si O O O Si Si O O O Si O O Si O O O O O O O O O O Hf O Hf Hf Hf O O Hf O O O O O O Hf Hf O Hf Hf O O Hf Hf O O Hf Hf Hf O O O Hf O Hf O Hf Hf O O O O O Hf O O Hf O O O O O O O O O O Hf O O O O O Hf O O Hf O O O Hf O Yb O O Yb Yb O O O O O O Yb Yb Yb O O Yb Yb O", "tags": "01111111100001010101110111110010001100111110011111000000000100001001011121112222112112211221212212122121211122121112112211112121121122212122222111111111111111111111", "positions_angstrom": [[6.223, 4.49, 6.427], [6.17, 4.244, 9.528], [0.3, 5.668, 12.836], [5.737, 5.777, 9.675], [7.112, 10.376, 13.871], [1.766, 5.428, 10.518], [1.736, 7.152, 10.616], [8.843, 7.722, 11.469], [7.601, 4.034, 10.303], [4.187, 0.811, 5.776], [7.568, 8.087, 5.878], [6.368, 3.982, 7.955], [7.666, 4.291, 5.679], [1.402, 7.847, 15.435], [9.73, 7.758, 7.359], [4.68, 10.113, 17.672], [4.166, 2.169, 7.97], [8.501, 2.726, 10.501], [9.373, 4.705, 7.613], [8.776, 2.353, 12.064], [6.401, 3.572, 16.859], [6.927, 2.039, 16.939], [4.89, 8.663, 6.231], [0.823, 4.6, 11.675], [4.578, 8.217, 15.257], [7.874, 7.165, 10.324], [6.82, 9.942, 10.613], [5.179, 3.278, 10.292], [3.679, 10.112, 8.07], [10.27, 10.38, 7.087], [7.401, 0.044, 9.265], [9.988, 9.17, 8.1], [6.169, 7.696, 6.687], [6.127, 0.39, 8.252], [6.316, 7.265, 9.845], [3.085, 0.321, 11.469], [9.416, 6.224, 5.33], [9.2, 7.764, 5.824], [1.063, 4.99, 9.131], [2.545, 1.731, 12.153], [1.052, 6.312, 15.99], [10.057, 8.652, 10.879], [1.072, 8.65, 10.305], [8.571, 9.499, 8.778], [10.389, 3.931, 8.626], [3.909, 9.834, 12.421], [8.063, 1.488, 9.587], [4.204, 5.152, 13.586], [1.821, 9.885, 11.012], [5.16, 8.134, 13.748], [9.216, 4.729, 5.983], [3.746, 9.859, 6.45], [6.428, 7.874, 8.31], [5.076, 3.48, 5.821], [2.205, 9.547, 5.909], [0.645, 10.102, 5.753], [0.906, 2.618, 6.084], [0.977, 9.071, 8.721], [0.717, 1.18, 5.282], [9.95, 3.164, 9.95], [3.995, 2.358, 6.35], [5.842, 6.102, 6.389], [2.51, 2.918, 5.958], [4.596, 0.791, 8.733], [4.075, 0.785, 10.257], [0.59, 2.769, 7.704], [10.373, 3.712, 5.407], [6.314, 3.488, 13.699], [10.183, 8.895, 5.058], [9.893, 1.065, 14.08], [4.558, 9.619, 16.117], [3.252, 5.173, 11.016], [9.759, 4.633, 22.12], [10.109, 4.766, 13.992], [7.393, 7.512, 16.976], [9.61, 3.508, 19.584], [1.01, 0.498, 22.412], [6.259, 8.406, 23.509], [2.755, 3.159, 23.512], [6.259, 9.88, 22.12], [5.362, 7.834, 11.058], [9.703, 1.644, 19.606], [6.258, 1.907, 21.927], [1.086, 0.82, 20.183], [3.288, 3.319, 19.012], [4.507, 1.863, 23.885], [1.008, 1.868, 23.885], [4.621, 0.781, 20.3], [9.564, 7.15, 19.686], [9.758, 3.161, 23.512], [2.76, 9.883, 22.126], [2.651, 6.832, 19.742], [6.255, 3.158, 23.511], [5.299, 8.928, 18.6], [1.009, 7.116, 23.885], [9.762, 8.41, 23.514], [1.23, 9.786, 18.346], [2.759, 1.91, 21.926], [5.764, 0.975, 17.642], [4.508, 0.496, 22.411], [4.506, 5.744, 22.405], [6.364, 1.667, 19.807], [6.262, 7.156, 21.923], [4.132, 4.436, 16.237], [8.004, 1.863, 23.883], [5.961, 9.626, 12.378], [8.031, 8.488, 12.609], [4.57, 4.648, 18.179], [8.009, 7.113, 23.878], [1.008, 5.749, 22.409], [6.2, 7.297, 19.793], [1.004, 4.31, 23.938], [6.079, 3.535, 19.463], [0.151, 1.058, 17.814], [5.778, 1.329, 12.413], [4.507, 4.304, 23.933], [9.66, 5.513, 15.871], [0.83, 6.139, 20.182], [9.764, 1.912, 21.928], [2.759, 8.408, 23.512], [6.259, 5.991, 18.248], [7.918, 5.971, 20.301], [7.914, 2.015, 18.253], [8.04, 0.697, 20.345], [8.007, 4.305, 23.934], [7.778, 1.695, 15.635], [9.761, 9.882, 22.125], [7.774, 8.155, 18.959], [9.413, 3.823, 16.709], [6.258, 4.63, 22.12], [2.916, 1.633, 19.766], [7.793, 6.053, 15.533], [4.51, 7.111, 23.878], [2.757, 7.16, 21.925], [9.769, 7.162, 21.926], [9.134, 6.311, 17.787], [8.007, 5.745, 22.407], [2.521, 8.682, 19.361], [2.755, 4.632, 22.123], [8.008, 0.494, 22.412], [4.511, 9.553, 23.936], [8.007, 9.554, 23.937], [1.011, 9.558, 23.942], [7.378, 1.819, 13.516], [3.243, 0.36, 18.11], [0.584, 2.473, 12.912], [1.33, 8.947, 16.611], [9.645, 6.492, 12.128], [10.225, 2.027, 15.976], [9.055, 9.475, 14.262], [3.024, 7.678, 15.065], [8.298, 8.913, 16.1], [5.513, 7.186, 16.073], [10.273, 8.904, 19.269], [0.295, 8.24, 14.358], [1.726, 6.254, 13.311], [2.498, 4.901, 15.011], [5.855, 4.999, 15.089], [7.985, 4.382, 18.551], [3.14, 6.004, 18.064], [1.364, 3.013, 14.829], [4.565, 3.158, 12.2], [3.73, 6.892, 12.354], [4.523, 6.068, 20.271]]}, "structure_after_r2SCAN": {"cell_angstrom": [10.5, 10.5, 29.0], "elements": "Si Si Si O O Si O Si O O O O O Si O Si O Si O O O Si O O Si O O O O O Si Si Si O Si Si O Si O O O O Si O Si O O O O O Si Si O O O Si Si O O O Si O O Si O O O O O O O O O O Hf O Hf Hf Hf O O Hf O O O O O O Hf Hf O Hf Hf O O Hf Hf O O Hf Hf Hf O O O Hf O Hf O Hf Hf O O O O O Hf O O Hf O O O O O O O O O O Hf O O O O O Hf O O Hf O O O Hf O Yb O O Yb Yb O O O O O O Yb Yb Yb O O Yb Yb O", "tags": "01111111100001010101110111110010001100111110011111000000000100001001011121112222112112211221212212122121211122121112112211112121121122212122222111111111111111111111", "positions_angstrom": [[6.223, 4.49, 6.427], [6.193, 4.248, 9.529], [0.332, 5.699, 12.842], [5.758, 5.779, 9.691], [7.164, 10.409, 13.866], [1.782, 5.438, 10.518], [1.738, 7.157, 10.615], [8.864, 7.738, 11.468], [7.639, 4.042, 10.277], [4.187, 0.811, 5.776], [7.568, 8.087, 5.878], [6.368, 3.982, 7.955], [7.666, 4.291, 5.679], [1.48, 7.89, 15.468], [9.73, 7.758, 7.359], [4.736, 10.189, 17.665], [4.166, 2.169, 7.97], [8.525, 2.725, 10.492], [9.373, 4.705, 7.613], [8.786, 2.358, 12.063], [6.47, 3.645, 16.847], [6.989, 2.106, 16.934], [4.89, 8.663, 6.231], [0.847, 4.606, 11.699], [4.637, 8.274, 15.254], [7.889, 7.186, 10.327], [6.847, 9.967, 10.63], [5.222, 3.287, 10.331], [3.679, 10.112, 8.07], [10.27, 10.38, 7.087], [7.407, 0.05, 9.261], [9.988, 9.17, 8.1], [6.169, 7.696, 6.687], [6.127, 0.39, 8.252], [6.333, 7.271, 9.842], [3.119, 0.314, 11.474], [9.416, 6.224, 5.33], [9.2, 7.764, 5.824], [1.066, 4.989, 9.142], [2.574, 1.723, 12.159], [1.131, 6.348, 15.998], [10.074, 8.69, 10.9], [1.084, 8.66, 10.303], [8.571, 9.499, 8.778], [10.389, 3.931, 8.626], [3.952, 9.836, 12.427], [8.081, 1.492, 9.578], [4.246, 5.178, 13.597], [1.859, 9.884, 11.007], [5.228, 8.165, 13.75], [9.216, 4.729, 5.983], [3.746, 9.859, 6.45], [6.428, 7.874, 8.31], [5.076, 3.48, 5.821], [2.205, 9.547, 5.909], [0.645, 10.102, 5.753], [0.906, 2.618, 6.084], [0.977, 9.071, 8.721], [0.717, 1.18, 5.282], [9.986, 3.15, 9.961], [3.995, 2.358, 6.35], [5.842, 6.102, 6.389], [2.51, 2.918, 5.958], [4.596, 0.791, 8.733], [4.1, 0.788, 10.263], [0.59, 2.769, 7.704], [10.373, 3.712, 5.407], [6.332, 3.499, 13.724], [10.183, 8.895, 5.058], [9.953, 1.082, 14.072], [4.613, 9.686, 16.108], [3.268, 5.184, 11.029], [9.827, 4.752, 22.114], [10.136, 4.86, 14.036], [7.442, 7.56, 16.968], [9.653, 3.588, 19.576], [1.078, 0.617, 22.407], [6.327, 8.526, 23.504], [2.823, 3.279, 23.506], [6.327, 10.0, 22.115], [5.379, 7.854, 11.052], [9.759, 1.732, 19.598], [6.327, 2.027, 21.922], [1.148, 0.922, 20.181], [3.372, 3.383, 18.989], [4.575, 1.983, 23.879], [1.077, 1.988, 23.879], [4.685, 0.902, 20.314], [9.628, 7.241, 19.671], [9.827, 3.281, 23.507], [2.828, 10.002, 22.121], [2.722, 6.96, 19.758], [6.324, 3.278, 23.506], [5.345, 9.005, 18.605], [1.077, 7.236, 23.88], [9.83, 8.53, 23.508], [1.281, 9.869, 18.359], [2.827, 2.03, 21.921], [5.826, 1.045, 17.64], [4.577, 0.616, 22.406], [4.575, 5.864, 22.4], [6.424, 1.778, 19.805], [6.33, 7.276, 21.917], [4.174, 4.523, 16.237], [8.073, 1.983, 23.878], [6.0, 9.646, 12.382], [8.052, 8.476, 12.63], [4.624, 4.746, 18.163], [8.078, 7.233, 23.873], [1.076, 5.869, 22.404], [6.272, 7.369, 19.793], [1.073, 4.43, 23.933], [6.155, 3.635, 19.453], [0.214, 1.134, 17.809], [5.798, 1.35, 12.429], [4.576, 4.424, 23.928], [9.723, 5.591, 15.9], [0.906, 6.262, 20.186], [9.833, 2.032, 21.923], [2.828, 8.528, 23.506], [6.324, 6.065, 18.254], [7.992, 6.073, 20.308], [7.972, 2.099, 18.251], [8.097, 0.816, 20.354], [8.075, 4.425, 23.929], [7.841, 1.756, 15.627], [9.829, 10.002, 22.12], [7.832, 8.216, 18.943], [9.493, 3.886, 16.697], [6.326, 4.75, 22.114], [2.98, 1.717, 19.76], [7.845, 6.085, 15.574], [4.578, 7.231, 23.873], [2.826, 7.279, 21.92], [9.838, 7.282, 21.92], [9.21, 6.372, 17.807], [8.076, 5.864, 22.402], [2.56, 8.811, 19.419], [2.824, 4.752, 22.118], [8.077, 0.614, 22.406], [4.579, 9.673, 23.931], [8.076, 9.674, 23.932], [1.079, 9.678, 23.936], [7.396, 1.844, 13.511], [3.308, 0.445, 18.113], [0.621, 2.457, 12.855], [1.443, 8.957, 16.678], [9.688, 6.508, 12.104], [10.278, 2.08, 15.954], [9.088, 9.498, 14.242], [3.085, 7.74, 15.046], [8.376, 8.945, 16.103], [5.57, 7.249, 16.084], [10.31, 9.0, 19.254], [0.352, 8.312, 14.419], [1.764, 6.287, 13.309], [2.536, 4.926, 14.982], [5.915, 5.046, 15.079], [8.052, 4.467, 18.523], [3.23, 6.115, 18.097], [1.403, 3.042, 14.749], [4.591, 3.171, 12.231], [3.774, 6.903, 12.351], [4.593, 6.194, 20.298]]}, "run_times": ["melt and quench of 2 cells with the learned potential PET-MAD, 64 runs (164 atoms): 2,050 to 5,884 s each on 4 vCPUs (AMD EPYC, Intel Xeon).", "r²SCAN relaxation in VASP, 128 runs (164 atoms): 921 to 14,231 s each on 16 vCPUs (AMD EPYC, Intel Xeon).", "HSE06 single point in VASP, 4 runs (164 atoms): 1,206 to 1,840 s each on 16 vCPUs (AMD EPYC)."]}